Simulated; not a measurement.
{"series": "Guests put into the same voids of amorphous Ru₅₀Zr₅₀, in which only the guest changes", "guest": "Ga", "host": "amorphous Ru₅₀Zr₅₀", "what": "One extra Ga atom, put in turn into each cell's roomiest void and the roomiest that lies 4.5 Å or more from that, and the lowest way that was found out of the place in which it comes to rest. That can be the site of a host atom, which it has pushed away. These are single hops, often uphill or with neighbours moving too, and not a path across the film.", "method": "Plane-wave PAW DFT in our DFT code, in neutral cells at the host's own lattice, with a Gaussian smearing of 0.1 eV and no vibrational terms. r²SCAN relaxed the atoms to about 0.025 eV/Å, and ran climbing-image elastic bands to 0.06, at the one k-point (¼, ¼, ¼) and without the program's default test that a top has only one unstable direction. Its energies are single points with a search for lower electronic states, on a shifted 2×2×2 mesh, with a smooth cutoff centred on 510 eV, and are extrapolated to no smearing. PBEsol and RPBE have the same structures, scaled to the host's volume in that functional, with no relaxation or search of their own, so a very low barrier can come out negative. They start from r²SCAN's state, or for a foreign guest from V to Ni afresh, with a moment on it.", "search": "The learned potential PET-MAD-S 1.6 let the guest fall, up to six times, to any lower state that it found within 2 Å or behind a barrier under 0.3 eV. It then pulled it in up to 16 directions until it rested in a well 2 Å or more away, and relaxed up to six of those paths. r²SCAN ran up to four of the lowest. From r²SCAN's start, another learned potential then made bands to up to 32 points around the guest, and r²SCAN ran up to three of the lowest. Where r²SCAN met a lower start, both searches proposed again from there, for up to six rounds in all. r²SCAN's lowest band from the last start that moves the guest 1.8 Å or more is given, with any that ends in a well preferred. In 2 of the voids a like guest's result pointed to a much lower path or site, so its path, or its whole structure with this guest in its place, was tried too, with more rounds from any lower start. ", "definitions": "The solution energy is the cell's with the guest, less the host's and that of an atom of the guest's element. Where the host relaxed to a lower state once the guest was taken out, that state is the reference (host_settled_by_eV). The barrier is the path's top over its start, and the top over the element is the sum of those two. Any settling of the glass along the path counts in its top and end. An element's reference is its crystal, relaxed in each functional: orthorhombic (α) Ga. A rate is (kT/h) exp(−barrier/kT), with that prefactor assumed, for a guest that is already at the start. It ignores the hop back, and so is no rate of diffusion. Neighbours lie within 0.45 Å of the sum of the two covalent radii. Charges and volumes are Bader's, and are null where the program warned of unstable basins at or beside the guest, and for Be, whose charges proved erratic. Moments are Hirshfeld's, and in a host that is otherwise no magnet a small one on the cell alone may be an artefact. atoms_near lists those within 3.6 Å of the guest, by their x, y and z from it in Å. band is at the one k-point, and gives each image's distance of the guest from its start in Å, and its energy in eV. Of the other bands, an unfinished one was usually stopped as too high, so its top is no saddle, and one to no well ends under 0.05 eV below its top. band's_warnings are the program's own codes. estimated_change_at_a_relaxed_volume_eV comes from the pressures and the bulk modulus, and isn't included in any value.", "lab_check": "This missed its check. In 16 scored cases in glasses of metals alone, the main method's mean barrier was on average 48% from the measured activation energy of diffusion (Hahn et al., 1987; Dörner and Mehrer, 1991; Sharma et al., 1994; Faupel et al., 2003; Rigoni et al., 2024), and too low in all, where our mark was 20%. So these single hops' barriers and rates shouldn't be taken for those of long-range diffusion. Changes between guests in one glass were off by a mean of 0.18 eV, or 65% of their measured size, and 8 of the 8 over 0.3 eV had the right sign. Ag's mean barrier in CuZr was 32% over a doubtful measurement that we had set aside beforehand. No solution energy was checked.", "known_errors": "Sites differ, so in nitrides and carbides a case's mean solution energy has a standard error of about 0.24 eV (34% of its typical size), and its mean barrier one of 0.23 eV (18%). In other hosts those are 0.16 eV (26%) and 0.18 eV (16%). A missed path leaves a barrier too high, and a missed site leaves a solution energy too high and usually its barrier too low. A settling of the glass that no run exposed counts as binding, and leaves a solution energy too low. The later rounds of the search lowered the first round's top by over 0.1 eV in 161 of 791 voids. In 5% of hops the motion across the top is chiefly the host's, so the barrier of the guest's own step may differ. In 15 cases, a search twice as hard from another seed moved 90 solution energies by a mean of 0.24 eV (31% of their mean size): 22 down and 14 up by over 0.1 eV, and at worst by 2.0. It moved 88 barriers by a mean of 0.29 eV (22% of their mean size): 22 down and 24 up by over 0.1 eV, and at worst by 2.5. It moved those 15 cases' mean barriers by a mean of 0.16 eV (12% of their mean size). Going from the one k-point to the mesh moved 1309 barriers of voids and vacancies by a mean of 0.05 eV (5% of their mean size), and a 3×3×3 mesh then moved 16 voids' barriers by a mean of 0.02 eV (1% of their mean size). VASP's r²SCAN, on the same structures, differed from 23 barriers by a mean of 0.005 eV (0.5% of their mean size). The test of a top's order left 13 voids' barriers unchanged, 12 of them in metallic glasses. Three more, in trial cells of nitrides, gave no comparison, as the repeat found a lower start. No larger cell was tried.", "the_host": {"cells": "3 periodic cells with no surface, chosen from four or five for a low energy and no strong Bragg peak, though so small a cell can be partly ordered or demixed. Learned potentials quenched them from the melt (NEP89, under 1 GPa, at about 7 and 30 K/ps; PET-MAD-S 1.6 at about 50 K/ps). The learned PET-MAD-S 1.6 annealed each briefly and kept whichever of 570 or more local disturbances, swaps of unlike atoms among them, lowered it, and r²SCAN relaxed it to about zero stress. Such a glass can still settle further, and a deposited film can be more porous, less pure or crystalline.", "atoms_in_a_cell": {"Ru": 50, "Zr": 50}, "in_r²SCAN_without_spin": {"density_g_cm3": 8.82, "one_cell's_rough_bulk_modulus_GPa": 170, "states_at_the_Fermi_level_per_eV_and_atom": 0.71}}, "over_the_voids": {"solution_energy_eV": {"count": 6, "mean": {"r²SCAN": -0.7, "PBEsol": -0.79, "RPBE": -0.61}, "r²SCAN's_range": [-1.14, -0.12], "r²SCAN's_standard_error": 0.16, "methods'_agreement_beyond_0.05_eV": {"on_each_member's_sign": {"agree": 6, "disagree": 0}, "on_each_pair's_order": {"agree": 13, "disagree": 0, "too_close_to_tell": 2}}}, "barrier_eV": {"count": 6, "mean": {"r²SCAN": 0.96, "PBEsol": 0.98, "RPBE": 0.9}, "r²SCAN's_range": [0.38, 2.15], "r²SCAN's_standard_error": 0.26, "methods'_agreement_beyond_0.05_eV": {"on_each_member's_sign": {"agree": 6, "disagree": 0}, "on_each_pair's_order": {"agree": 14, "disagree": 0, "too_close_to_tell": 1}}}, "top_over_the_element_eV": {"count": 6, "mean": {"r²SCAN": 0.26, "RPBE": 0.29}, "r²SCAN's_range": [1.15], "r²SCAN's_standard_error": 0.2, "methods'_agreement_beyond_0.05_eV": {"on_each_member's_sign": {"agree": 3, "disagree": 1, "too_close_to_tell": 2}, "on_each_pair's_order": {"agree": 12, "disagree": 1, "too_close_to_tell": 2}}}}, "voids": [{"cell": 1, "took_the_site_of_a_host_atom": "Ru", "solution_energy_eV": {"r²SCAN": -1.0, "PBEsol": -1.2}, "barrier_eV": {"r²SCAN": 2.15, "PBEsol": 2.29, "RPBE": 2.07}, "top_over_the_element_eV": {"r²SCAN": 1.15, "PBEsol": 1.09, "RPBE": 1.12}, "end_over_start_eV": {"r²SCAN": 1.84, "PBEsol": 2.01, "RPBE": 1.78}, "log10_of_the_hop's_rate_per_s": {"100 °C": {"r²SCAN": -16.1, "PBEsol": -18.1, "RPBE": -15.1, "spread": 3.0}, "400 °C": {"r²SCAN": -2.9, "PBEsol": -4.0, "RPBE": -2.3, "spread": 1.7}}, "in_r²SCAN": {"start's_distance_from_the_void_Å": 1.8, "at_the_start": {"neighbours": {"Ru": {"count": 4, "shortest_Å": 2.56, "mean_Å": 2.7}, "Zr": {"count": 6, "shortest_Å": 2.86, "mean_Å": 2.96}}, "charge_e": -0.5, "volume_Å³": 18.1, "moment_μB": 0.0, "atoms_near": "Ru -0.13 -2.48 0.65; Ru -2.22 0.82 -1.28; Ru 1.73 -0.88 1.96; Ru -0.64 2.73 0.08; Zr 0.74 1.65 2.22; Zr -2.64 0.08 1.26; Zr 0.84 1.98 -2.00; Zr 2.87 0.61 -0.24; Zr -1.94 -2.01 -1.11; Zr 1.03 -2.13 -1.97; Ru 2.70 -2.26 -0.02; Zr -0.48 -1.27 3.26"}, "host_atoms_displaced_over_1_Å_at_the_start": {"Ru": 1}, "rise_in_the_cell's_pressure_on_insertion_GPa": 1.23, "estimated_change_at_a_relaxed_volume_eV": {"solution_energy": -0.05, "barrier": -0.1}, "at_the_top": {"neighbours": {"Ru": {"count": 2, "shortest_Å": 2.48, "mean_Å": 2.56}, "Zr": {"count": 6, "shortest_Å": 2.77, "mean_Å": 2.97}}, "charge_e": -0.76, "volume_Å³": 20.7, "moment_μB": 0.0, "atoms_near": "Ru 0.52 2.01 1.35; Ru -2.35 -0.31 1.18; Zr -0.15 -0.62 -2.69; Zr -0.42 -0.92 2.69; Zr 2.08 1.69 -1.17; Zr -1.17 -2.73 0.22; Zr -0.92 2.49 -1.50; Zr 3.14 -0.41 0.74; Ru 2.43 -1.12 -2.24; Zr -3.33 0.57 -1.06"}, "moving_most_across_the_top": "the guest", "at_the_end": {"neighbours": {"Ru": {"count": 2, "shortest_Å": 2.59, "mean_Å": 2.74}, "Zr": {"count": 7, "shortest_Å": 2.75, "mean_Å": 2.92}}, "charge_e": -0.99, "volume_Å³": 22.1, "moment_μB": 0.0}, "jump_Å": 2.53, "neighbours_left_behind": 5, "other_atoms_that_moved_over_1_Å": ["Ru 2.7", "Ru 2.0", "Ru 1.4"], "band": [[0.0, 0.0], [0.2, 0.11], [0.7, 0.41], [0.9, 0.63], [1.2, 1.28], [1.5, 1.74], [1.9, 2.05], [2.3, 1.86], [2.5, 1.87], [2.5, 1.97], [2.5, 1.84]], "other_bands'_tops_eV": ["2.09", "2.35", "2.82 (unfinished)", "3.38 (unfinished)"], "proposed_paths_that_gave_no_band": 1, "moved_with_spin": false, "rise_in_the_cell's_pressure_from_start_to_top_GPa": 0.86}}, {"cell": 1, "solution_energy_eV": {"r²SCAN": -0.63, "PBEsol": -0.71, "RPBE": -0.55}, "barrier_eV": {"r²SCAN": 0.9, "PBEsol": 0.92, "RPBE": 0.83}, "top_over_the_element_eV": {"r²SCAN": 0.27, "PBEsol": 0.21, "RPBE": 0.27}, "end_over_start_eV": {"r²SCAN": -0.09, "PBEsol": 0.18, "RPBE": 0.07}, "log10_of_the_hop's_rate_per_s": {"100 °C": {"r²SCAN": 0.7, "PBEsol": 0.5, "RPBE": 1.7, "spread": 1.2}, "400 °C": {"r²SCAN": 6.4, "PBEsol": 6.3, "RPBE": 6.9, "spread": 0.6}}, "in_r²SCAN": {"start's_distance_from_the_void_Å": 0.7, "at_the_start": {"neighbours": {"Ru": {"count": 4, "shortest_Å": 2.55, "mean_Å": 2.75}, "Zr": {"count": 6, "shortest_Å": 2.71, "mean_Å": 2.85}}, "charge_e": -0.53, "volume_Å³": 17.0, "moment_μB": 0.0, "atoms_near": "Ru -0.39 -2.37 -0.87; Ru 0.05 0.94 2.38; Zr -0.28 2.69 0.21; Zr 1.14 -0.69 -2.39; Zr 2.50 0.65 0.92; Zr -1.50 -1.46 1.79; Zr -2.28 -0.49 -1.55; Ru -0.68 1.69 -2.21; Ru 1.98 1.74 -1.44; Zr 1.97 -2.65 0.77; Ru -3.06 1.86 -0.27"}, "host_atoms_displaced_over_1_Å_at_the_start": {}, "rise_in_the_cell's_pressure_on_insertion_GPa": 1.49, "estimated_change_at_a_relaxed_volume_eV": {"solution_energy": -0.08, "barrier": -0.01}, "at_the_top": {"neighbours": {"Ru": {"count": 2, "shortest_Å": 2.38, "mean_Å": 2.59}, "Zr": {"count": 6, "shortest_Å": 2.69, "mean_Å": 2.93}}, "charge_e": -0.59, "volume_Å³": 19.0, "moment_μB": 0.0, "atoms_near": "Ru -1.25 -1.08 -1.72; Zr -2.44 -0.03 1.14; Zr 1.74 2.05 0.14; Zr 2.33 -1.40 0.55; Ru -0.66 2.20 1.59; Zr 0.76 0.22 2.83; Zr 0.34 0.83 -2.96; Ru 1.73 -1.63 -2.10; Zr -1.47 -3.03 0.21; Ru 0.73 -2.65 2.18; Zr -2.79 1.00 -1.97"}, "moving_most_across_the_top": "the guest", "at_the_end": {"neighbours": {"Ru": {"count": 4, "shortest_Å": 2.37, "mean_Å": 2.62}, "Zr": {"count": 6, "shortest_Å": 2.64, "mean_Å": 2.95}}, "charge_e": -0.51, "volume_Å³": 16.8, "moment_μB": 0.0}, "jump_Å": 3.09, "neighbours_left_behind": 6, "other_atoms_that_moved_over_1_Å": ["Zr 1.6", "Ru 1.1"], "band": [[0.0, 0.0], [0.1, 0.06], [0.2, 0.12], [0.6, 0.27], [0.9, 0.54], [1.4, 0.86], [1.7, 0.91], [2.2, 0.7], [2.7, 0.35], [2.9, 0.12], [3.1, -0.01]], "other_bands'_tops_eV": ["0.91", "0.91", "1.18", "1.21"], "moved_with_spin": false, "rise_in_the_cell's_pressure_from_start_to_top_GPa": 0.09}}, {"cell": 2, "solution_energy_eV": {"r²SCAN": -1.14, "PBEsol": -1.2, "RPBE": -1.04}, "barrier_eV": {"r²SCAN": 1.08, "PBEsol": 1.13, "RPBE": 1.02}, "top_over_the_element_eV": {"r²SCAN": -0.07, "PBEsol": -0.07, "RPBE": -0.02}, "end_over_start_eV": {"r²SCAN": -0.37, "PBEsol": -0.39, "RPBE": -0.35}, "log10_of_the_hop's_rate_per_s": {"100 °C": {"r²SCAN": -1.6, "PBEsol": -2.4, "RPBE": -0.9, "spread": 1.5}, "400 °C": {"r²SCAN": 5.1, "PBEsol": 4.7, "RPBE": 5.5, "spread": 0.8}}, "in_r²SCAN": {"start's_distance_from_the_void_Å": 1.4, "at_the_start": {"neighbours": {"Ru": {"count": 3, "shortest_Å": 2.55, "mean_Å": 2.67}, "Zr": {"count": 8, "shortest_Å": 2.8, "mean_Å": 3.06}}, "charge_e": -0.68, "volume_Å³": 18.9, "moment_μB": 0.0, "atoms_near": "Ru -1.00 2.30 0.46; Ru -0.75 -0.96 -2.43; Ru -2.09 -1.76 -0.38; Zr -1.73 -0.12 2.19; Zr 2.08 -0.06 -1.94; Zr 0.75 -2.79 -0.02; Zr 1.62 2.48 -0.04; Zr -0.49 1.73 -2.54; Zr 2.77 -0.68 1.42; Ru 0.50 -1.64 2.76; Zr 0.58 1.58 2.83; Zr -3.30 0.61 -0.37"}, "host_atoms_displaced_over_1_Å_at_the_start": {"Ru": 1}, "rise_in_the_cell's_pressure_on_insertion_GPa": 1.48, "estimated_change_at_a_relaxed_volume_eV": {"solution_energy": -0.07, "barrier": -0.02}, "at_the_top": {"neighbours": {"Ru": {"count": 2, "shortest_Å": 2.42, "mean_Å": 2.52}, "Zr": {"count": 6, "shortest_Å": 2.64, "mean_Å": 2.82}}, "charge_e": -0.74, "volume_Å³": 17.8, "moment_μB": 0.0, "atoms_near": "Ru -1.77 1.17 -1.15; Ru 0.00 -1.45 2.19; Zr 2.40 -0.70 0.84; Zr -2.29 0.09 1.48; Zr 1.46 0.35 -2.34; Zr 0.34 -2.66 -0.75; Zr 0.17 1.75 2.24; Zr -0.07 3.10 -0.53; Ru 2.43 2.07 0.61; Ru -2.74 -1.52 -1.13; Ru -1.33 -0.63 -3.10"}, "moving_most_across_the_top": "the guest", "at_the_end": {"neighbours": {"Ru": {"count": 3, "shortest_Å": 2.43, "mean_Å": 2.54}, "Zr": {"count": 6, "shortest_Å": 2.73, "mean_Å": 2.86}}, "charge_e": -0.51, "volume_Å³": 16.7, "moment_μB": 0.0}, "jump_Å": 2.69, "neighbours_left_behind": 6, "other_atoms_that_moved_over_1_Å": ["Ru 2.6", "Zr 2.3"], "band": [[0.0, 0.0], [0.7, 0.29], [0.8, 0.68], [0.9, 1.13], [1.2, 0.99], [1.2, 0.89], [1.3, 1.05], [1.8, 0.95], [2.6, 0.3], [2.8, -0.01], [2.7, -0.4]], "other_bands'_tops_eV": ["1.18", "1.23", "1.25", "1.38 (unfinished)", "1.43 (unfinished)", "1.99 (unfinished)"], "moved_with_spin": false, "rise_in_the_cell's_pressure_from_start_to_top_GPa": 0.18}}, {"cell": 2, "solution_energy_eV": {"r²SCAN": -0.12, "PBEsol": -0.15, "RPBE": -0.07}, "barrier_eV": {"r²SCAN": 0.49, "PBEsol": 0.42, "RPBE": 0.38}, "top_over_the_element_eV": {"r²SCAN": 0.37, "PBEsol": 0.27, "RPBE": 0.31}, "end_over_start_eV": {"r²SCAN": 0.17, "PBEsol": 0.12, "RPBE": 0.1}, "log10_of_the_hop's_rate_per_s": {"100 °C": {"r²SCAN": 6.3, "PBEsol": 7.2, "RPBE": 7.8, "spread": 1.5}, "400 °C": {"r²SCAN": 9.5, "PBEsol": 10.0, "RPBE": 10.3, "spread": 0.8}}, "in_r²SCAN": {"start's_distance_from_the_void_Å": 1.4, "at_the_start": {"neighbours": {"Ru": {"count": 4, "shortest_Å": 2.59, "mean_Å": 2.71}, "Zr": {"count": 5, "shortest_Å": 2.71, "mean_Å": 2.9}}, "charge_e": -0.59, "volume_Å³": 18.4, "moment_μB": 0.0, "atoms_near": "Ru 0.79 2.40 0.57; Ru -2.36 -0.95 -0.61; Zr 1.19 -2.40 -0.35; Zr -1.73 1.31 1.64; Ru 1.53 0.66 2.15; Zr 0.25 2.10 -2.02; Ru -0.04 -1.47 2.54; Zr 2.85 0.80 -0.54; Zr -0.31 -0.74 -3.03; Zr -1.75 -2.80 0.98; Zr -2.91 1.45 -1.53"}, "host_atoms_displaced_over_1_Å_at_the_start": {"Zr": 1}, "rise_in_the_cell's_pressure_on_insertion_GPa": 1.55, "estimated_change_at_a_relaxed_volume_eV": {"solution_energy": -0.08, "barrier": -0.03}, "at_the_top": {"neighbours": {"Ru": {"count": 1, "shortest_Å": 2.4, "mean_Å": 2.4}, "Zr": {"count": 8, "shortest_Å": 2.71, "mean_Å": 2.93}}, "charge_e": -1.09, "volume_Å³": 21.3, "moment_μB": 0.0, "atoms_near": "Ru -2.20 -0.09 0.96; Zr 1.10 -0.20 -2.47; Zr 2.40 -1.17 0.67; Zr -1.72 2.33 -0.50; Zr -0.19 1.72 2.42; Zr 1.43 2.44 -0.96; Zr -0.54 -2.07 2.10; Zr -1.90 -0.39 -2.31; Zr 0.09 -2.89 -1.02"}, "moving_most_across_the_top": "the guest", "at_the_end": {"neighbours": {"Ru": {"count": 1, "shortest_Å": 2.42, "mean_Å": 2.42}, "Zr": {"count": 8, "shortest_Å": 2.65, "mean_Å": 2.91}}, "charge_e": -1.2, "volume_Å³": 21.1, "moment_μB": 0.0}, "jump_Å": 2.01, "neighbours_left_behind": 4, "other_atoms_that_moved_over_1_Å": ["Ru 1.4"], "band": [[0.0, 0.0], [0.2, 0.06], [0.4, 0.13], [1.3, 0.46], [1.8, 0.5], [1.9, 0.46], [2.0, 0.29]], "other_bands'_tops_eV": ["0.50", "0.70", "1.01", "0.70 (unfinished)", "0.77 (unfinished)"], "moved_with_spin": false, "rise_in_the_cell's_pressure_from_start_to_top_GPa": 0.24}}, {"cell": 3, "solution_energy_eV": {"PBEsol": -1.07, "RPBE": -0.8}, "barrier_eV": {"PBEsol": 0.84, "RPBE": 0.75}, "top_over_the_element_eV": {"PBEsol": -0.23, "RPBE": -0.05}, "end_over_start_eV": {"PBEsol": 0.24, "RPBE": 0.26}, "log10_of_the_hop's_rate_per_s": {"100 °C": {"r²SCAN": 2.6, "PBEsol": 1.5, "RPBE": 2.8, "spread": 1.3}, "400 °C": {"r²SCAN": 7.4, "PBEsol": 6.8, "RPBE": 7.6, "spread": 0.8}}, "in_r²SCAN": {"start's_distance_from_the_void_Å": 0.4, "at_the_start": {"neighbours": {"Ru": {"count": 4, "shortest_Å": 2.41, "mean_Å": 2.52}, "Zr": {"count": 6, "shortest_Å": 2.74, "mean_Å": 2.87}}, "charge_e": -0.33, "volume_Å³": 14.7, "moment_μB": 0.0, "atoms_near": "Ru -1.94 0.27 -1.42; Ru 2.11 -1.35 0.20; Ru 1.03 1.29 1.95; Ru -1.14 -2.31 0.26; Zr 0.38 -1.39 2.33; Zr 2.24 1.49 -0.54; Zr -0.83 2.63 0.21; Zr 0.04 -1.83 -2.10; Zr -2.64 -0.31 1.06; Zr 0.11 1.54 -2.96; Ru 2.28 -0.47 -2.39"}, "host_atoms_displaced_over_1_Å_at_the_start": {"Ru": 3}, "rise_in_the_cell's_pressure_on_insertion_GPa": 0.92, "estimated_change_at_a_relaxed_volume_eV": {"solution_energy": -0.03, "barrier": -0.01}, "at_the_top": {"neighbours": {"Ru": {"count": 3, "shortest_Å": 2.39, "mean_Å": 2.52}, "Zr": {"count": 5, "shortest_Å": 2.6, "mean_Å": 2.77}}, "charge_e": -0.46, "volume_Å³": 17.0, "moment_μB": 0.0, "atoms_near": "Ru -1.56 0.08 -1.81; Ru 1.48 1.26 1.56; Zr 1.25 -1.60 1.61; Ru -0.90 -2.50 0.16; Zr -0.35 2.64 -0.37; Zr -2.62 -0.62 0.61; Zr 0.47 -1.78 -2.22; Zr 2.57 1.09 -0.89"}, "moving_most_across_the_top": "the guest", "at_the_end": {"neighbours": {"Ru": {"count": 3, "shortest_Å": 2.68, "mean_Å": 2.77}, "Zr": {"count": 7, "shortest_Å": 2.69, "mean_Å": 2.88}}, "charge_e": -0.94, "volume_Å³": 19.4, "moment_μB": 0.0}, "jump_Å": 2.63, "neighbours_left_behind": 5, "other_atoms_that_moved_over_1_Å": ["Ru 1.7", "Zr 1.5", "Zr 1.2"], "band": [[0.0, 0.0], [0.1, 0.08], [0.1, 0.49], [0.3, 0.74], [0.7, 0.86], [1.1, 0.81], [1.8, 0.62], [2.1, 0.55], [2.3, 0.5], [2.5, 0.43], [2.6, 0.36]], "other_bands'_tops_eV": ["0.86", "1.23 (unfinished)", "1.27 (unfinished)", "1.72 (unfinished)", "1.79 (unfinished)", "1.90 (unfinished)"], "moved_with_spin": false, "rise_in_the_cell's_pressure_from_start_to_top_GPa": 0.2}}, {"cell": 3, "solution_energy_eV": {"r²SCAN": -0.37, "PBEsol": -0.43}, "barrier_eV": {"r²SCAN": 0.38, "PBEsol": 0.27, "RPBE": 0.33}, "top_over_the_element_eV": {"r²SCAN": 0.02, "PBEsol": -0.16, "RPBE": 0.09}, "end_over_start_eV": {"PBEsol": -0.04, "RPBE": 0.1}, "log10_of_the_hop's_rate_per_s": {"100 °C": {"r²SCAN": 7.7, "PBEsol": 9.2, "RPBE": 8.4, "spread": 1.5}, "400 °C": {"r²SCAN": 10.3, "PBEsol": 11.1, "RPBE": 10.6, "spread": 0.8}}, "in_r²SCAN": {"start's_distance_from_the_void_Å": 0.9, "at_the_start": {"neighbours": {"Ru": {"count": 3, "shortest_Å": 2.43, "mean_Å": 2.56}, "Zr": {"count": 6, "shortest_Å": 2.7, "mean_Å": 2.87}}, "charge_e": -0.63, "volume_Å³": 17.9, "moment_μB": 0.0, "atoms_near": "Ru -0.24 -2.42 -0.09; Ru -1.94 -0.57 -1.41; Zr 0.24 1.48 2.24; Zr -0.68 2.21 -1.40; Ru -2.24 1.50 0.69; Zr 2.53 0.97 -0.92; Zr 1.85 -1.60 1.50; Zr -1.99 -1.21 1.84; Zr 0.30 -0.56 -3.04; Ru 2.75 1.30 1.72"}, "host_atoms_displaced_over_1_Å_at_the_start": {"Zr": 1}, "rise_in_the_cell's_pressure_on_insertion_GPa": 1.22, "estimated_change_at_a_relaxed_volume_eV": {"solution_energy": -0.05, "barrier": 0.03}, "at_the_top": {"neighbours": {"Ru": {"count": 4, "shortest_Å": 2.49, "mean_Å": 2.76}, "Zr": {"count": 5, "shortest_Å": 2.69, "mean_Å": 2.89}}, "charge_e": -0.35, "volume_Å³": 16.9, "moment_μB": 0.0, "atoms_near": "Ru -1.41 1.08 1.75; Ru -0.35 -2.21 -1.42; Zr 0.49 2.64 -0.16; Zr -2.30 -1.34 0.50; Zr 1.92 -1.96 0.00; Ru 2.61 0.92 -0.39; Zr 1.50 0.26 -2.49; Ru -2.32 1.93 -0.66; Ru -1.88 -0.45 -2.58; Zr -0.25 -1.52 3.02; Ru -0.18 -3.28 1.09; Zr 2.33 0.55 2.51"}, "moving_most_across_the_top": "the guest", "at_the_end": {"neighbours": {"Ru": {"count": 4, "shortest_Å": 2.58, "mean_Å": 2.74}, "Zr": {"count": 6, "shortest_Å": 2.75, "mean_Å": 2.89}}, "charge_e": -0.39, "volume_Å³": 17.1, "moment_μB": 0.0}, "jump_Å": 2.23, "neighbours_left_behind": 4, "other_atoms_that_moved_over_1_Å": ["Zr 1.4", "Zr 1.3", "Zr 1.1"], "band": [[0.0, 0.0], [0.1, 0.02], [0.1, 0.12], [0.4, 0.12], [0.6, 0.25], [1.4], [2.2, 0.34]], "other_bands'_tops_eV": ["1.79", "0.90 (unfinished)", "1.72 (unfinished)", "2.02 (unfinished)"], "proposed_paths_that_gave_no_band": 1, "moved_with_spin": false, "rise_in_the_cell's_pressure_from_start_to_top_GPa": -0.36}}], "run_times": ["a search for paths on the learned potential PET-MAD-S 1.6 (101 atoms): 2,084 s on 16 vCPUs (Intel Xeon).", "r²SCAN relaxations and elastic bands in our DFT code, for a guest in a void, 19 runs (101 atoms): 17 to 127 s each on one H100.", "searches for saddles and their ends with a learned potential, and not DFT, 8 runs (101 atoms): 52 to 184 s each on one shared H100.", "searches for lower electronic states, and single points in r²SCAN, PBEsol and RPBE, in our DFT code, 7 runs (100 to 101 atoms): 48 to 135 s each on one H100.", "a search for paths on the learned potential PET-MAD-S 1.6, 2 runs (101 atoms): 1,116 to 1,907 s each on 4 vCPUs (AMD EPYC, Intel Xeon).", "r²SCAN relaxation of an element's crystal in our DFT code (4 atoms): 23 s on 8 vCPUs (AMD EPYC).", "PBEsol relaxation of an element's crystal in our DFT code (4 atoms): 18 s on 8 vCPUs (AMD EPYC).", "RPBE relaxation of an element's crystal in our DFT code (4 atoms): 18 s on 8 vCPUs (AMD EPYC).", "searches for lower electronic states, and single points in r²SCAN, PBEsol and RPBE, in our DFT code, 2 runs (100 atoms): 42 to 43 s each on one H200."]}